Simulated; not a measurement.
{"formula": "Lu3Au3Sb4", "space_group": "I-43d", "property": "lattice thermal conductivity", "of": {"temperature_K": 600}, "method": {"name": "the phonons' Boltzmann equation with three-phonon, four-phonon and isotope scattering, and wave-like tunnelling between branches, on forces from r²SCAN", "program": "The DFT code, phono3py 4.13 and FourPhonon 1.3, with our own scripts for the force constants", "known_error": "In our test of r²SCAN near 300 K on 7 crystals with such strongly damped phonons, it was typically a factor of 1.4 from the measured value, and mostly too low."}, "notes": ["The crystal is taken as perfectly ordered, and any mixing of its elements on one kind of site, as in a solid solution, would usually lower the conductivity, and greatly if their masses differ widely.", "The conductivity is a mean over directions, for the perfect lattice as it is at 0 K, whether or not that survives to this temperature.", "The force constants were fitted to the forces in 50 randomly displaced supercells, with Born charges found by perturbation theory with r²SCAN.", "The strongest bonds set the cubic forces' share, which says little of a loosely held atom.", "The carriers' medians are weighted by the heat that each mode carries, and that of the free path needn't be the product of the other two. These medians follow whichever modes still carry the heat, so more scattering can raise them.", "Branches are counted from the lowest at each wavevector.", "The phonons' mesh has 343 wavevectors, and a listed mode's share of the heat is that of all its equivalent wavevectors together. The modes nearest Γ also stand for the longer waves that the mesh misses, so their shares, and those of the lowest frequencies, depend on the mesh.", "Tunnelling between branches is in the conductivity, and is left out of the shares of the heat and of the medians.", "Wavevectors q are in the reciprocal axes of the conventional cell.", "The values leave out spin–orbit coupling."], "caution": "Some of these results are doubtful; see the notes after them.", "values": {"conductivity_W_per_m_K": 0.54, "isotopically_pure_conductivity_W_per_m_K": 0.55, "conductivity_in_100_nm_grains_W_per_m_K": 0.45, "frequency_below_which_heat_is_carried_in_100_nm_grains_cm-1": {"50%": 26, "90%": 85}, "percent_of_heat_by_the_lowest_three_branches_in_100_nm_grains": 75, "lattice_thermal_diffusivity_mm2_per_s": 0.31, "isochoric_heat_capacity_MJ_per_m3_K": 1.75, "heat_carriers": {"median_free_path_nm": 18, "median_speed_km_per_s": 1.7, "median_lifetime_ps": 9.4, "percent_of_heat_capacity_that_carries_half_the_heat": 0.32}, "frequency_below_which_heat_is_carried_cm-1": {"50%": 24, "90%": 70}, "percent_of_heat_by_frequency_cm-1": {"0 to 20": 30, "20 to 40": 50, "40 to 60": 5, "60 to 80": 7, "80 to 100": 3, "100 to 120": 2, "over 120": 4}, "percent_of_heat_by_branch": {"1": 29, "2": 26, "3": 25, "4": 1, "5": 1, "6": 1, "7 to 60": 18}, "modes_that_carry_the_most_heat": [{"branch": 1, "at": "q = (1/7, 1/7, 0)", "equivalent_wavevectors": 12, "frequency_cm-1": 13, "speed_km_per_s": 1.8, "lifetime_ps": 37, "percent_of_heat": 15.9}, {"branch": 3, "at": "q = (1/7, 1/7, 0)", "equivalent_wavevectors": 12, "frequency_cm-1": 24, "speed_km_per_s": 3.3, "lifetime_ps": 10, "percent_of_heat": 15.3}, {"branch": 2, "at": "q = (1/7, 1/7, 0)", "equivalent_wavevectors": 12, "frequency_cm-1": 13, "speed_km_per_s": 1.9, "lifetime_ps": 22, "percent_of_heat": 10.5}, {"branch": 2, "at": "q = (2/7, 1/7, 1/7)", "equivalent_wavevectors": 24, "frequency_cm-1": 22, "speed_km_per_s": 1.6, "lifetime_ps": 11, "percent_of_heat": 5.8}, {"branch": 3, "at": "q = (2/7, 0, 0)", "equivalent_wavevectors": 6, "frequency_cm-1": 33, "speed_km_per_s": 3.1, "lifetime_ps": 8.4, "percent_of_heat": 4.6}, {"branch": 3, "at": "q = (2/7, 1/7, 1/7)", "equivalent_wavevectors": 24, "frequency_cm-1": 39, "speed_km_per_s": 2.2, "lifetime_ps": 4.2, "percent_of_heat": 4.3}, {"branch": 1, "at": "q = (2/7, 1/7, 1/7)", "equivalent_wavevectors": 24, "frequency_cm-1": 21, "speed_km_per_s": 1.5, "lifetime_ps": 9.3, "percent_of_heat": 4.2}, {"branch": 2, "at": "q = (3/7, 2/7, 1/7)", "equivalent_wavevectors": 48, "frequency_cm-1": 31, "speed_km_per_s": 1.2, "lifetime_ps": 4.5, "percent_of_heat": 2.2}], "heat_capacity_weighted_anharmonic_linewidth_percent_of_frequency": 4.3, "cubic_forces_at_classical_thermal_displacements_percent_of_harmonic": 28, "four_phonon_percent_of_heat_carrying_phonons_scattering": 11, "tunnelling_percent_of_conductivity": 25}, "structure": {"cell": {"a": 9.793}, "sites": [["Lu", "12a", 0.375, 0, 0.25], ["Au", "12b", 0.875, 0, 0.25], ["Sb", "16c", 0.0888, 0.0888, 0.0888]], "relaxed_in": "r²SCAN", "starting_structure": "a calculated one from the Materials Project"}, "ground_state": {"method": "r²SCAN", "program": "dft", "energy_above_hull_meV_per_atom": 0, "magnetic_order": "none"}, "notes_on_the_results": {"notes": ["The conductivity would be 10% higher without four-phonon scattering, and unchanged in the relaxation-time approximation.", "Our own correction for the longest sound waves, which phono3py's mesh samples poorly, gives 16% of the conductivity.", "The grains' walls are taken to scatter every phonon. The conductivity in grains includes 0.13 W/(m K) of tunnelling, which was calculated again with the walls' scattering added to the modes' widths.", "Tunnelling isn't calculated again for the mean values without four-phonon scattering and with one isotope of each element, but is held at 0.13 W/(m K).", "By the fitted force constants, the lowest optical mode at Γ is 47 cm⁻¹, with 51% of its kinetic energy on Au, 38% on Lu and 11% on Sb; and the lowest mode of the waves that double the cell, at N, is 36 cm⁻¹, moving the atoms mostly across the wavevector, with 46% of its kinetic energy on Au, 36% on Lu and 18% on Sb. Under 40 cm⁻¹ the fit can be off by tens of cm⁻¹, and can hide a weak instability. A mode can be low because its atoms are heavy, so these shares needn't show which atom is held most loosely.", "At 600 K its phonons are strongly damped. Heat then also shifts their frequencies, which is left out, and can change the value by a third or more.", "A separate calculation of its harmonic spectrum, by frozen waves, found no imaginary mode at its own wavevectors.", "The remaining notes are on the crystal's structure and ground state.", "Without spin–orbit coupling, a narrow gap in r²SCAN of a compound of Sb, Te, Hg or Tl can be too wide as well as too narrow."]}, "run_times": {"this_property": ["Drawing of randomly displaced supercells: 2 s on 4 vCPUs (AMD EPYC).", "r²SCAN single point, 54 runs: from 15 s (60 atoms, 4 k-points) to 2.1 min (100 atoms, 9 k-points) on 16 vCPUs, summing to 36 min.", "r²SCAN DFPT permittivity and Born charges with their ground state (20 atoms, 4×4×4 k-mesh, further k-points of its own for the field's response): 77 s on 16 vCPUs (AMD EPYC).", "phono3py and FourPhonon, phonon Boltzmann transport with three-phonon scattering and randomly sampled four-phonon processes, after a fit of force constants to given forces (20 atoms, 343 three-phonon q-points): 79 s on 16 vCPUs (Intel Xeon).", "Together these used 10 vCPU-hours."]}}